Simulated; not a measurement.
{"formula": "Sc5CoNi2In2", "space_group": "P4/mbm", "property": "electric field gradients and quadrupole couplings", "method": {"name": "r²SCAN", "program": "our DFT code", "known_error": "In our tests on 74 crystals, none a known magnet or with a U, 83 quadrupole couplings lay typically 10% from the measured ones, but small ones can be far off, and in four salts with nearly degenerate d orbitals Fe's Mössbauer splittings were mostly 1.6 to 3 times too large."}, "notes": ["The gradients are for atoms at rest. Vzz is the tensor's principal value of largest size. A coupling is the size of eQVzz/h, for the isotope's tabulated quadrupole moment Q (Stone, IAEA, INDC(NDS)-0833, 2021). A site's number counts its element's sites in the structure's order.", "Spin–orbit coupling is left out, which can move the gradients at and beside In. In our tests it moved some heavy elements' by next to nothing, and Bi's in Bi₂Se₃ by over half.", "The gradient at Ni is less sure than the known error says. In our repeats of gradients over 0.3 × 10²¹ V/m² that passed our other checks, our DFT code's and VASP's sizes differed by over a quarter at 17 of 48 sites of Ni and 12 of 44 of Ir, against 4% of all others.", "The gradients are those of the magnetic state, whose order, uneven filling of the orbitals or slight distortion can give a site a gradient or an asymmetry that the structure's symmetry forbids. Where it makes a site's atoms differ, the largest is given. An NQR line leaves out the hyperfine field of that order, which would split it.", "The remaining notes are on the crystal's structure and ground state.", "r²SCAN puts the magnetic metals Cr, Fe and Co too low in energy beside many of their compounds, so one that has been made can seem unstable, most of all where that element is among its competing phases.", "r²SCAN can give a metal moments that are too large, or that the real one lacks, and can choose the wrong order."], "caution": "Some of these results are doubtful; see the notes after them.", "values": {"sites": {"Sc1": {"Vzz_1e21_V_per_m2": 3.58, "asymmetry": 0.75, "isotope": "45Sc", "quadrupole_coupling_size_MHz": 19.0, "highest_NQR_line_MHz": 3.84}, "Sc2": {"Vzz_1e21_V_per_m2": 3.5, "asymmetry": 0.86, "isotope": "45Sc", "quadrupole_coupling_size_MHz": 18.6, "highest_NQR_line_MHz": 3.67}, "Co": {"Vzz_1e21_V_per_m2": -0.72, "asymmetry": 0.0, "isotope": "59Co", "quadrupole_coupling_size_MHz": 7.32, "highest_NQR_line_MHz": 1.57}, "Ni": {"Vzz_1e21_V_per_m2": -3.66, "asymmetry": 0.77, "isotope": "61Ni", "quadrupole_coupling_size_MHz": 14.3, "highest_NQR_line_MHz": 7.86}, "In": {"Vzz_1e21_V_per_m2": -5.1, "asymmetry": 0.62, "Vzz_axis": "at right angles to c (towards a neighbouring Ni)", "isotope": "115In", "quadrupole_coupling_size_MHz": 95.2, "highest_NQR_line_MHz": 15.4}}}, "structure": {"cell": {"a": 10.801, "c": 3.205}, "sites": [["Sc", "2c", 0, 0.5, 0.5], ["Sc", "8j", 0.0641, 0.1953, 0.5], ["Co", "2a", 0, 0, 0], ["Ni", "4g", 0.3681, 0.8681, 0], ["In", "4g", 0.1764, 0.6764, 0]], "relaxed_in": "r²SCAN", "starting_structure": "a calculated one from the Alexandria database"}, "ground_state": {"method": "r²SCAN", "program": "our DFT code", "energy_above_hull_meV_per_atom": 90, "magnetic_order": "antiferromagnetic"}, "notes_on_the_results": {"notes": ["By Löwdin's projections, In's p orbital along the axis of Vzz holds 0.97 electrons, and the two across it 0.86 each on average. These counts move charge from anions to cations, so they compare only between sites with like neighbours, and to about 0.03 electron. In our tests an imbalance of under 0.2 electron followed the gradient poorly.", "At Sc1, Sc2, Co and Ni, a coarser mesh of k-points may change the gradient by up to a quarter, or by 0.04 × 10²¹ V/m² where it is small.", "Where the asymmetry is near 1, Vzz's sign and axis say little."]}, "run_times": {"this_property": ["Our DFT code, r²SCAN single point with electric field gradients, 2 runs (20 atoms, spin-polarised): 2.0 min (256 k-points) and 3.1 min (500 k-points) on 16 vCPUs (Intel Xeon).", "Our DFT code, r²SCAN single point (20 atoms, 256 k-points, spin-polarised): 2.3 min on 16 vCPUs (Intel Xeon).", "Together these used 2.0 vCPU-hours."]}}